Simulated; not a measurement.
{"formula": "Cu13TiSb3S16", "space_group": "P-43n", "property": "Mössbauer parameters", "of": {"nucleus": "121Sb"}, "method": {"name": "r²SCAN", "program": "dft", "known_error": "In our tests its isomer shifts missed 16 measured ones by 0.5 mm/s on average, and its quadrupole couplings missed 83 measured ones of various elements, three of them Sb's, by 10% in the median."}, "notes": ["The parameters are for atoms at rest. Velocities are for the γ ray of 37.13 keV. The coupling is eQVzz, for the ground level's tabulated quadrupole moment Q of −543 mb (Stone, IAEA, INDC(NDS)-0833, 2021).", "The isomer shift is against InSb, from the density at the nucleus by a straight line that is fitted to the measured shifts of 16 sites. In our tests that line put InSb itself at +0.47 mm/s, and not at zero. How well it ranks similar crystals hasn't been tested.", "Spin–orbit coupling is left out, which can move the gradients at and beside Sb. In our tests it moved some heavy elements' by next to nothing, and Bi's in Bi₂Se₃ by over half.", "The remaining notes are on the crystal's structure and ground state.", "r²SCAN puts Cu's and Ag's filled d levels too high, so such a compound's gap is typically 0.6 to 1.1 eV too narrow, and can close."], "caution": "The crystal's structure or ground state is in some doubt; see the notes after the results.", "values": {"sites": {"Sb": {"isomer_shift_mm_per_s": -0.91, "quadrupole_coupling_mm_per_s": -0.01, "Vzz_1e21_V_per_m2": 0.019, "asymmetry": 0, "Vzz_axis": "along ⟨100⟩"}}}, "structure": {"cell": {"a": 10.743}, "sites": [["Cu", "6c", 0.25, 0.5, 0], ["Cu", "8e", 0.2503, 0.2503, 0.2503], ["Cu", "12f", 0.2546, 0, 0], ["Ti", "2a", 0, 0, 0], ["Sb", "6d", 0.25, 0, 0.5], ["S", "8e", 0.1229, 0.1229, 0.1229], ["S", "24i", 0.1207, 0.1324, 0.6299]], "relaxed_in": "r²SCAN", "starting_structure": "a calculated one from the Open Quantum Materials Database"}, "ground_state": {"method": "r²SCAN", "program": "dft", "energy_above_hull_meV_per_atom": 8, "magnetic_order": "none"}, "notes_on_the_results": {"notes": ["By Löwdin's projections, Sb's valence shell holds 1.53 s and 2.47 p electrons, of which the p orbital along the axis of Vzz holds 0.82 electrons, and the two across it 0.82 each on average. These counts move charge from anions to cations, so they compare only between sites with like neighbours, and to about 0.03 electron. In our tests an imbalance of under 0.2 electron followed the gradient poorly. In a few test crystals an s electron was worth about −19 mm/s of shift, and a p electron +1.", "The remaining notes are on the crystal's structure and ground state.", "The ground state's band edges weren't searched for again with spin–orbit coupling, so its gap with that may be too wide."]}, "run_times": {"this_property": ["r²SCAN single point with electric field gradients (66 atoms, 32 k-points): 72 s on 16 vCPUs (Intel Xeon).", "r²SCAN single point (66 atoms, 32 k-points): 95 s on 16 vCPUs (Intel Xeon).", "Together these used 45 vCPU-minutes."]}}